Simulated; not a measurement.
{"formula": "LaFeGe2", "space_group": "Cmmm", "property": "relaxed structure and formation energy", "method": {"name": "r²SCAN", "program": "dft", "known_error": "On magnetic metals in our tests, it missed measured formation enthalpies by 0.08 eV per atom and volumes by 2% on average. Its competing phases and elements may have used any of our builds. Put on one zero, their energies agreed within 0.13 meV per atom in nine of ten, but about one magnetic run in fifty ended in another state."}, "notes": ["A learned potential took the relaxation's first steps, and DFT finished it. No distortion of lower symmetry was looked for, except any that an order of spins or orbitals brings, so the crystal may be unstable against one.", "The hull is built from a list of measured and predicted phases of these elements, in the same method. Most of those were relaxed by a learned potential and then loosely by DFT, which in a few left the potential's cell as it was.", "In our tests the cohesive energies of 22 transition metals missed by 0.4 eV per atom on average, and a compound carries its elements' errors in proportion.", "The states at the Fermi level are averaged over about 0.1 eV.", "A label such as Ge1 counts that element's sites, in the structure's order.", "The formation energy is relative to double hcp La, ferromagnetic bcc Fe and diamond Ge.", "r²SCAN puts the magnetic metals Cr, Fe and Co too low in energy beside many of their compounds, so one that has been made can seem unstable, most of all where that element is among its competing phases. In our tests, the formation energies of CoSb, Co₂P, Zr₂Co, HfCo₂, FeGe, FeSi and Cr₃Si lay about 0.1 to 0.2 eV per atom above measured ones, but those of Pt's alloys with Cr or Fe (CrPt₃, FePt, FePt₃ and Fe₃Pt) lay about as far below.", "r²SCAN can give a metal moments that are too large, or that the real one lacks, and can choose the wrong order."], "structure": {"cell": {"a": 4.267, "b": 17.389, "c": 4.369}, "sites": [["La", "4i", 0, 0.3537, 0], ["Fe", "4j", 0, 0.0708, 0.5], ["Ge", "2a", 0, 0, 0], ["Ge", "2c", 0.5, 0, 0.5], ["Ge", "4j", 0, 0.2075, 0.5]], "relaxed_in": "r²SCAN", "before_relaxation": {"source": "a calculated one from the Alexandria database", "space_group": "Cmmm", "cell": {"a": 4.272, "b": 17.278, "c": 4.315}, "sites": [["La", "4i", 0, 0.3557, 0], ["Fe", "4j", 0, 0.0681, 0.5], ["Ge", "2a", 0, 0, 0], ["Ge", "2c", 0.5, 0, 0.5], ["Ge", "4j", 0, 0.206, 0.5]]}}, "values": {"formation_energy_eV_per_atom": -0.536, "energy_above_hull_meV_per_atom": 59, "cohesive_energy_eV_per_atom": 4.62, "band_gap_eV": 0.0, "states_at_fermi_level_per_eV_per_atom": 0.53, "unenhanced_sommerfeld_coefficient_mJ_per_K2_per_mol_of_atoms": 1.24, "density_g_per_cm3": 6.97, "volume_Å3_per_atom": 20.27, "magnetic_order": "antiferromagnetic", "kind_of_order_is_decided_in_this_method": true, "net_moment_μB_per_formula_unit": 0.0, "dimensions_of_bonding": 3, "is_polar": false, "nearest_neighbours_Å": {"Fe–Ge": 2.38, "La–Ge": 3.23}, "neighbours": {"La": "10 Ge (4 at 3.23, 2 at 3.32 and 4 at 3.35 Å) and 4 Fe at 3.32 Å", "Fe": "5 Ge (1 at 2.38, 2 at 2.46 and 2 at 2.51 Å), 1 Fe at 2.46 Å and 4 La at 3.32 Å", "Ge1": "4 Fe at 2.51 Å, 4 Ge at 3.05 Å and 4 La at 3.32 Å", "Ge2": "4 Fe at 2.46 Å, 4 Ge at 3.05 Å and 4 La at 3.35 Å", "Ge3": "1 Fe at 2.38 Å, 2 Ge at 2.60 Å and 6 La (4 at 3.23 and 2 at 3.35 Å)"}, "lowest_mixture_of_other_formulas": [{"formula": "La3Ge5", "space_group": "Fdd2", "share_of_atoms": 0.667, "formation_energy_eV_per_atom": -0.855, "structure_is_from": "the Materials Project"}, {"formula": "Fe3Ge", "space_group": "Pm-3m", "share_of_atoms": 0.333, "formation_energy_eV_per_atom": -0.075, "structure_is_from": "the Materials Project"}], "energy_above_that_mixture_meV_per_atom": 59}, "notes_on_the_results": {"notes": ["Another structure of this formula, one built by analogy with a form of LaNiGe₂, in space group C2/m, lies 5 meV per atom below the crystal, which counts as a tie, and has nearly the same volume."]}, "run_times": {"relaxation_and_ground_state": ["The learned potential PET-OMat, first guess at the structure, which DFT may not use (8 atoms): 9 s on 4 vCPUs (Intel Xeon).", "r²SCAN single point, 11 runs (8 atoms): from 19 s (270 k-points, light settings) to 91 s (270 k-points, spin-polarised, light settings) on 4 vCPUs (Intel Xeon), summing to 8.6 min.", "r²SCAN single point, 16 runs (spin-polarised): from 6 s (16 atoms, 160 k-points, light settings) to 49 s (16 atoms, 288 k-points) on 16 vCPUs, summing to 3.9 min.", "r²SCAN relaxation, 2 runs (spin-polarised, 6 steps): 12 s (8 atoms, 280 k-points) and 44 s (16 atoms, 147 k-points) on 16 vCPUs.", "r²SCAN single point with band energies (16 atoms, 288 k-points, bands at 205 k-points, spin-polarised): 78 s on 16 vCPUs (Intel Xeon).", "Together these used 2.2 vCPU-hours."]}}